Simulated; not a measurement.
{"material": "amorphous Zr₄₁Ti₂₅La₂₃Sr₁₁ oxide", "family": "amorphous high-κ oxides", "design": {"base": "Zr", "second": "Ti", "second_percent": 25, "third": "Sr", "third_percent": 11, "fourth": "La", "fourth_percent": 23, "nitrogen": 0}, "nominal_atomic_percent": {"La": 8.29, "O": 63.96, "Sr": 3.96, "Ti": 9.01, "Zr": 14.77}, "method": "One cell of this glass, which learned potentials quenched from the melt and DFT then relaxed. One cell's values scatter about the glass's. Springs kept the hot anions from pairing. So fast a quench leaves more disorder than a real glass has, and the composition may really crystallise or unmix. VASP then calculated the cells in r²SCAN+rVV10 at one k-point, without spin. A cell counts as relaxed if no force is over 0.15 eV/Å. A learned potential proposes how the ions follow a strain or a field, and directions in which it slides are pinned. That can leave one cell's modulus a fifth too high. The moduli are Voigt's averages, an upper bound. Neighbours are counted within 1.32 times the cation's usual distance to its three nearest anions, and their means are over the cations. The mean bond length averages each kind of bond's median. The formation energy is from the elements' crystals and molecules, whose runs had their own cutoff and k-meshes, with no correction. The electrons' responses are plain r²SCAN's. The spectrum is of independent electrons on a finer mesh, with the empty bands raised by HSE06's shift. Tauc's line is fitted where α is 30,000 to 200,000 per cm, and no gap is given where it ends well below the cells' lowest transitions. The index is at 633 nm, from ε∞ in a finite field, with that spectrum's dispersion.", "check_against_measurements": {"summary": "Against measurements on dense films and bulk glasses of oxides and oxynitrides, this method's mean error, and its root-mean-square error in a change, were: density 1% low and 5% (45 cases); Young's modulus 18% low and 21% (29 cases); index 1% high and 3% (34 cases); dielectric constant κ 3% low and 37% (76 cases); Tauc gap 13% low and 23% (31 cases, and 1 with no value). Over amorphous materials of all sorts, they were 1% high and 2% for 50 bond lengths, and 1% high and 13% for 53 coordination numbers. No formation energy or thermal conductivity was compared.", "properties": {"density": {"bar": "met", "least_change_taken_as_resolved": "12%"}, "Young's modulus": {"bar": "missed, with an error in a change of 21% (23% among films), against a bar of 11% and 64% for predicting no change", "least_change_taken_as_resolved": "26%"}, "refractive index": {"bar": "missed, with an error in a change of 4.1% among films, against a bar of 3.5% and 19% for predicting no change", "least_change_taken_as_resolved": "7%"}, "dielectric constant κ": {"bar": "missed, with an error in a change of 37% (45% among films), against a bar of 15% and 90% for predicting no change", "least_change_taken_as_resolved": "57%"}, "Tauc gap": {"bar": "missed, with an error in a change of 23%, against a bar of 9% and 39% for predicting no change", "least_change_taken_as_resolved": "26%"}, "mean bond length": {"bar": "missed, with an error in a change of 2.7% among films, against a bar of 2% and 22% for predicting no change", "least_change_taken_as_resolved": "4%"}, "mean coordination number": {"bar": "missed, with an error in a change of 13% (15% among films), against a bar of 10% and 69% for predicting no change", "least_change_taken_as_resolved": "17%"}}}, "known_limit": "In the comparison with measurements, five of nine films with much La or Zr had a calculated κ of 1.6 to 1.8 times the measured one, though two of LaLuO₃ had a third too little. So a rise in κ that comes from adding either may not be real.", "atoms_in_the_cell": {"La": 8, "O": 64, "Sr": 4, "Ti": 9, "Zr": 15}, "density_g_per_cm3": 5.252, "youngs_modulus_gpa": 101.873, "mean_coordination": 6.583, "mean_bond_length_angstrom": 2.255, "formation_energy_ev_per_atom": -3.582, "static_dielectric_constant": 24.005, "refractive_index": 2.13, "tauc_gap_ev": 4.5, "bulk_modulus_gpa": 99.145, "shear_modulus_gpa": 38.334, "electronic_dielectric_constant": 4.372, "hse06_gap_between_levels_at_gamma_ev": 4.676, "failures": [], "structure_from_the_learned_potential": {"cubic_cell_side_angstrom": 11.149, "positions_angstrom": {"La": [[4.498, 6.089, 7.03], [10.522, 2.836, 1.355], [7.629, 8.925, 8.138], [6.827, 7.281, 0.475], [0.373, 7.611, 6.483], [5.166, 4.615, 3.474], [8.174, 5.168, 8.737], [3.195, 2.509, 0.979]], "O": [[7.572, 8.022, 3.776], [4.442, 3.782, 6.054], [5.593, 3.258, 0.623], [0.465, 9.595, 1.388], [9.844, 0.801, 2.532], [7.863, 2.457, 8.356], [1.494, 8.777, 4.553], [9.065, 5.943, 4.792], [4.093, 2.518, 3.182], [0.466, 5.32, 5.799], [5.899, 4.458, 8.312], [6.2, 0.325, 9.53], [4.369, 8.721, 7.51], [1.511, 2.755, 4.727], [5.74, 0.34, 3.765], [1.74, 7.551, 8.526], [3.39, 10.963, 8.207], [8.959, 8.36, 0.995], [3.205, 0.522, 5.344], [6.831, 6.846, 7.282], [8.896, 8.201, 6.083], [1.257, 10.131, 9.684], [3.998, 6.299, 9.361], [0.604, 6.652, 2.71], [6.458, 9.693, 5.814], [4.139, 2.729, 9.187], [8.258, 7.309, 9.624], [7.083, 5.371, 2.255], [1.624, 4.111, 1.944], [1.412, 6.566, 11.021], [7.916, 2.918, 2.923], [9.846, 11.023, 10.605], [9.181, 4.775, 0.737], [7.916, 10.332, 3.135], [10.327, 8.971, 8.252], [9.128, 10.985, 5.352], [6.852, 5.141, 10.689], [1.219, 1.371, 0.455], [2.953, 0.171, 2.283], [5.251, 1.147, 7.164], [8.972, 0.167, 8.265], [10.554, 5.801, 8.45], [1.88, 4.693, 8.063], [5.644, 9.054, 1.734], [4.131, 9.387, 4.513], [5.99, 8.86, 10.066], [2.747, 7.961, 2.432], [3.432, 9.272, 10.956], [2.698, 7.063, 5.894], [7.452, 10.94, 0.531], [8.445, 2.471, 0.121], [2.867, 4.479, 10.739], [10.399, 4.19, 3.309], [0.205, 0.218, 7.123], [5.199, 6.976, 4.632], [9.861, 2.144, 4.94], [10.285, 8.984, 3.591], [4.486, 5.757, 1.178], [2.989, 5.656, 3.641], [6.842, 4.706, 5.325], [7.52, 2.163, 5.611], [9.291, 4.02, 6.738], [3.968, 0.566, 10.853], [11.083, 2.683, 7.842]], "Sr": [[10.583, 7.698, 10.301], [9.405, 6.468, 2.516], [0.501, 0.424, 4.584], [2.481, 2.341, 6.941]], "Ti": [[3.952, 0.803, 3.689], [4.557, 1.011, 9.058], [10.793, 10.63, 8.652], [0.017, 4.482, 7.404], [8.87, 9.332, 4.623], [2.218, 5.796, 9.506], [7.514, 4.024, 1.042], [0.948, 8.405, 2.862], [3.317, 7.598, 4.322]], "Zr": [[5.472, 10.271, 0.128], [8.809, 3.957, 4.694], [9.4, 1.799, 6.961], [1.921, 10.658, 0.47], [4.599, 10.378, 6.36], [4.952, 4.473, 10.243], [6.082, 2.988, 6.832], [1.165, 4.472, 4.0], [6.009, 9.374, 3.68], [7.35, 6.75, 5.357], [9.275, 10.282, 1.336], [8.103, 1.018, 10.003], [2.534, 5.977, 1.479], [8.174, 1.092, 3.867], [3.011, 9.016, 9.037]]}}, "structure_relaxed_by_dft": {"cubic_cell_side_angstrom": 11.065, "positions_angstrom": {"La": [[4.375, 6.006, 6.968], [10.472, 2.854, 1.297], [7.545, 8.873, 8.08], [6.781, 7.221, 0.502], [0.335, 7.611, 6.276], [5.182, 4.512, 3.455], [8.151, 5.136, 8.725], [3.142, 2.488, 0.923]], "O": [[7.54, 7.984, 3.756], [4.427, 3.747, 5.951], [5.51, 3.325, 0.71], [0.42, 9.543, 1.411], [9.79, 0.846, 2.509], [7.785, 2.429, 8.314], [1.575, 8.813, 4.511], [9.03, 5.941, 4.78], [4.02, 2.493, 3.136], [0.405, 5.282, 5.782], [5.785, 4.444, 8.284], [6.147, 0.289, 9.437], [4.258, 8.545, 7.337], [1.521, 2.779, 4.708], [5.721, 0.377, 3.706], [1.642, 7.46, 8.341], [3.432, 10.746, 8.235], [8.911, 8.298, 1.036], [3.161, 0.503, 5.304], [6.761, 6.776, 7.256], [8.796, 8.149, 6.074], [1.24, 9.917, 9.605], [3.791, 6.394, 9.262], [0.652, 6.612, 2.808], [6.402, 9.646, 5.819], [4.053, 2.713, 9.289], [8.214, 7.263, 9.569], [7.041, 5.387, 2.24], [1.591, 4.095, 1.896], [1.382, 6.666, 10.938], [7.812, 2.965, 2.94], [9.791, 10.916, 10.523], [9.109, 4.771, 0.683], [7.894, 10.275, 3.119], [10.237, 8.863, 8.128], [9.038, 10.945, 5.362], [6.792, 5.095, 10.603], [1.181, 1.374, 0.357], [2.841, 0.175, 2.285], [5.115, 1.206, 7.134], [8.928, 0.14, 8.201], [10.696, 5.529, 8.71], [1.982, 4.594, 7.894], [5.596, 8.973, 1.737], [4.123, 9.335, 4.462], [5.806, 8.726, 9.915], [2.76, 7.926, 2.376], [3.392, 9.184, 10.945], [2.612, 6.883, 5.701], [7.39, 10.808, 0.503], [8.347, 2.437, 0.162], [2.721, 4.529, 10.644], [10.35, 4.178, 3.282], [0.275, 0.12, 7.005], [5.18, 6.915, 4.59], [9.83, 2.146, 4.906], [10.269, 8.902, 3.703], [4.484, 5.847, 0.95], [3.059, 5.591, 3.488], [6.819, 4.654, 5.325], [7.489, 2.136, 5.602], [9.256, 4.005, 6.761], [3.929, 0.539, 10.82], [11.054, 2.576, 7.768]], "Sr": [[10.495, 7.738, 10.239], [9.378, 6.421, 2.501], [0.561, 0.433, 4.498], [2.504, 2.302, 6.877]], "Ti": [[3.906, 0.787, 3.644], [4.505, 1.001, 9.02], [10.756, 10.501, 8.54], [0.078, 4.378, 7.392], [8.803, 9.287, 4.634], [1.98, 5.757, 9.355], [7.441, 3.995, 1.04], [0.989, 8.382, 2.854], [3.343, 7.541, 4.228]], "Zr": [[5.389, 10.149, 0.108], [8.808, 3.954, 4.696], [9.323, 1.745, 6.897], [1.878, 10.562, 0.414], [4.522, 10.288, 6.339], [4.839, 4.551, 10.205], [6.063, 2.997, 6.801], [1.203, 4.506, 3.973], [5.994, 9.339, 3.652], [7.278, 6.705, 5.339], [9.23, 10.221, 1.338], [8.043, 0.988, 9.934], [2.526, 5.952, 1.382], [8.12, 1.124, 3.836], [3.087, 8.714, 9.015]]}}, "run_times": ["melt and quench on the learned potential PET-MAD-S 1.6 (with VASP's single points, to correct its pressure), 6 runs (97 to 100 atoms): 6,335 to 6,514 s each on 4 vCPUs (AMD EPYC).", "r²SCAN+rVV10 relaxation in VASP, 6 runs (97 to 100 atoms): 457 to 3,702 s each on 16 vCPUs (AMD EPYC).", "r²SCAN response to a field in VASP, 4 runs (97 to 100 atoms): 2,129 to 4,758 s each on 16 vCPUs (AMD EPYC, Intel Xeon).", "r²SCAN+rVV10 force constants in VASP, 4 runs (97 to 100 atoms): 808 to 1,396 s each on 16 vCPUs (AMD EPYC).", "r²SCAN+rVV10 elastic constants in VASP, 6 runs (97 to 100 atoms): 1,200 to 2,255 s each on 16 vCPUs (AMD EPYC, Intel Xeon).", "HSE06 levels in VASP, 4 runs (97 to 100 atoms): 347 to 613 s each on 16 vCPUs (AMD EPYC, Intel Xeon).", "r²SCAN optical spectrum in VASP, 4 runs (97 to 100 atoms): 896 to 1,218 s each on 16 vCPUs (AMD EPYC, Intel Xeon)."]}